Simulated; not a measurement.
{"formula": "Rh3In2Sn2", "space_group": "R-3m", "property": "electric field gradients and quadrupole couplings", "method": {"name": "r²SCAN", "program": "dft", "known_error": "In our tests on 74 crystals, 83 quadrupole couplings of various elements lay typically 10% from the measured ones, and within 25% four times in five, though small ones can be far off."}, "notes": ["The gradients are for atoms at rest. Vzz is the tensor's principal value of largest size. A coupling is the size of eQVzz/h, for the isotope's tabulated quadrupole moment Q (Stone, IAEA, INDC(NDS)-0833, 2021). A site's number counts its element's sites in the structure's order.", "Spin–orbit coupling is left out, which can move the gradients at and beside In and Sn. In our tests it moved some heavy elements' by next to nothing, and Bi's in Bi₂Se₃ by over half."], "caution": "Some of these results are doubtful; see the notes after them.", "structure": {"cell": {"a": 4.5, "c": 22.052}, "sites": [["Rh", "3a", 0, 0, 0], ["Rh", "6c", 0, 0, 0.2572], ["In", "6c", 0, 0, 0.1312], ["Sn", "6c", 0, 0, 0.3812]], "relaxed_in": "r²SCAN", "starting_structure": "a calculated one from the Alexandria database"}, "values": {"sites": {"Rh1": {"Vzz_1e21_V_per_m2": 1.27, "asymmetry": 0.0}, "Rh2": {"Vzz_1e21_V_per_m2": -2.14, "asymmetry": 0.0}, "In": {"Vzz_1e21_V_per_m2": -9.26, "asymmetry": 0.0, "Vzz_axis": "along c (towards a neighbouring Rh)", "isotope": "115In", "quadrupole_coupling_size_MHz": 173, "highest_NQR_line_MHz": 28.8}, "Sn": {"Vzz_1e21_V_per_m2": 12.5, "asymmetry": 0.0}}}, "ground_state": {"method": "r²SCAN", "program": "dft", "energy_above_hull_meV_per_atom": 13, "magnetic_order": "none"}, "notes_on_the_results": {"notes": ["By Löwdin's projections, In's p orbital along the axis of Vzz holds 0.77 electrons, and the two across it 0.64 each on average. These counts move charge from anions to cations, so they compare only between sites with like neighbours, and to about 0.03 electron. In our tests an imbalance of under 0.2 electron followed the gradient poorly.", "At Rh1, Rh2 and Sn, a coarser mesh of k-points may change the gradient by up to a quarter, or by 0.04 × 10²¹ V/m² where it is small."]}, "run_times": {"this_property": ["r²SCAN single point with electric field gradients (7 atoms, 2,916 k-points): 12 s on 16 vCPUs (AMD EPYC).", "r²SCAN single point with electric field gradients (7 atoms, 1,372 k-points): 19 s on 4 vCPUs (AMD EPYC).", "r²SCAN single point (7 atoms, 864 k-points): 18 s on 4 vCPUs (AMD EPYC).", "Together these used 5.7 vCPU-minutes."]}}